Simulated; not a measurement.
{"formula": "Ga2S3", "space_group": "Cc", "property": "barrier to an ion's migration", "of": {"ion": "S", "charge": -2, "mechanism": "vacancy", "path": "the easiest"}, "method": {"name": "r²SCAN in a supercell, on paths from nudged elastic bands in the learned potential PET-OMat", "program": "The DFT code, with UPET 0.3.1 and ASE 3.30 for the paths", "known_error": "For doubly charged ions in crystals without moments we have compared only four barriers with measurements, which plain r²SCAN missed by 0.1 to 0.3 eV, three of them too low."}, "notes": ["Within one search, any second potential only recalculates the energies, with no atom moved, and its figures aren't given here.", "The remaining notes are on the crystal's structure and ground state.", "The gap in r²SCAN is typically 20 to 30% too narrow, by our tests."], "structure": {"cell": {"a": 11.254, "b": 6.458, "c": 7.059, "beta": 121.07}, "sites": [["Ga", "4a", 0, 0.0664, 0], ["Ga", "4a", 0.1591, 0.4023, 0.4903], ["S", "4a", 0.0303, 0.4128, 0.1076], ["S", "4a", 0.2021, 0.0893, 0.6343], ["S", "4a", 0.3631, 0.413, 0.117]], "relaxed_in": "r²SCAN", "starting_structure": "a measured one from the Crystallography Open Database"}, "values": {"barrier_eV": null}, "ground_state": {"method": "r²SCAN", "program": "dft", "energy_above_hull_meV_per_atom": 0, "magnetic_order": "none"}, "notes_on_the_results": {"notes": ["No barrier is given, since with the charge of S as a simple ion, the vacancy's supercell has no gap left, so either that isn't its charge or the supercell is too small.", "The search ran in the learned potential PET-OMat, in a supercell of 60 atoms that repeats every 11.3 Å, with the crystal's lattice held. The vacancy is made by removing S²⁻, against a uniform background charge.", "As the potential relaxes it in this supercell, without DFT, the vacancy is lowest at S2. It is 0.71 eV higher at S3 (1 atom of Ga has moved 1.1 Å) and 1.32 eV higher at S1. In r²SCAN, S2 is the lowest, and S3 is 0.57 eV higher.", "Energies are counted from the vacancy's lowest form, and the potential's values, in the same supercell, are in brackets. Those come from structures that the potential relaxed and DFT didn't. The vacancy's hop calculated in r²SCAN is one from S2 to S2, of 3.71 Å in the bc plane, with its saddle at −0.31 eV (1.96).", "DFT's steps broke off before they had settled the saddle at −0.31 eV, so that energy is only the last step's, and is no result. The potential's own energies, on structures that it relaxed and DFT didn't, give 1.96 eV in this supercell. Taken as they stand, DFT's give a path along c at 0.31 eV above the saddle that has sunk lowest. That figure comes from a run that broke down, so it is no result."]}, "run_times": {"this_property": ["The learned potential PET-MAD, relaxations and nudged elastic bands for a vacancy's hops (59 atoms, at least 11 paths, minima and saddles relaxed again with 299 atoms): 61 min on 16 vCPUs (AMD EPYC).", "The learned potential PET-OMat, relaxations and nudged elastic bands for a vacancy's hops (59 atoms, at least 11 paths, minima and saddles relaxed again with 299 atoms): 42 min on 16 vCPUs (AMD EPYC).", "The learned potential PET-OMat, finite-difference Hessian to precondition DFT's steps, 3 runs (59 atoms): 31 to 34 s each on 4 vCPUs (Intel Xeon), summing to 96 s.", "r²SCAN single point, 15 runs (59 atoms, 1 k-point, charged cell): 31 to 63 s each on 4 vCPUs (AMD EPYC), summing to 10 min.", "Together these used 28 vCPU-hours."]}}